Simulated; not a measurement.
{"formula": "Y5Ru4Si14", "space_group": "P2_1/c", "property": "relaxed structure and formation energy", "method": {"name": "r²SCAN", "program": "dft", "known_error": "On alloys and other crystals with few anions or none in our tests, it missed measured formation enthalpies by 0.05 eV per atom and volumes by 1.5% on average. Its competing phases and elements may have used any of our builds. Put on one zero, their energies agreed within 0.13 meV per atom in nine of ten, but about one magnetic run in fifty ended in another state."}, "notes": ["A learned potential took the relaxation's first steps, and DFT finished it. No distortion of lower symmetry was looked for, except any that an order of spins or orbitals brings, so the crystal may be unstable against one.", "The hull is built from a list of measured and predicted phases of these elements, in the same method. Most of those were relaxed by a learned potential and then loosely by DFT, which in a few left the potential's cell as it was.", "In our tests the cohesive energies of 22 transition metals missed by 0.4 eV per atom on average, and a compound carries its elements' errors in proportion.", "The states at the Fermi level are averaged over about 0.1 eV.", "A label such as Y1 counts that element's sites, in the structure's order.", "The formation energy is relative to hcp Y (ferromagnetic in r²SCAN, unlike the real metal; the moments lower that metal by about 40 meV per Y atom), hcp Ru and diamond Si.", "Our list of phases has no other structure of this formula, so none was compared."], "structure": {"cell": {"a": 12.815, "b": 8.011, "c": 7.899, "beta": 98.51}, "sites": [["Y", "2a", 0, 0, 0], ["Y", "4e", 0.3617, 0.2448, 0.3426], ["Y", "4e", 0.3627, 0.7484, 0.3364], ["Ru", "4e", -0.0005, 0.1259, 0.6292], ["Ru", "4e", 0.2525, 0.5, 0.5603], ["Si", "4e", -0.0003, 0.1665, 0.3354], ["Si", "4e", 0.1763, 0.2219, 0.5492], ["Si", "4e", 0.1767, 0.7216, 0.0367], ["Si", "4e", 0.1767, 0.0065, 0.7628], ["Si", "4e", 0.1767, 0.5061, 0.8217], ["Si", "4e", 0.4395, 0.5006, 0.6057], ["Si", "4e", 0.4494, 0.0004, 0.6152]], "relaxed_in": "r²SCAN", "before_relaxation": {"source": "a guess, made by putting other elements into another crystal's structure, and relaxing or resizing it with learned potentials", "space_group": "P2_1/c", "cell": {"a": 12.745, "b": 8.022, "c": 7.913, "beta": 98.62}, "sites": [["Y", "2a", 0, 0, 0], ["Y", "4e", 0.3627, 0.2457, 0.3431], ["Y", "4e", 0.3627, 0.7483, 0.3363], ["Ru", "4e", 0, 0.1271, 0.6287], ["Ru", "4e", 0.2511, 0.5002, 0.5601], ["Si", "4e", 0.0006, 0.1651, 0.3351], ["Si", "4e", 0.1774, 0.2206, 0.5484], ["Si", "4e", 0.1772, 0.7202, 0.0384], ["Si", "4e", 0.1779, 0.0043, 0.7619], ["Si", "4e", 0.1781, 0.5047, 0.8244], ["Si", "4e", 0.4412, 0.5005, 0.6079], ["Si", "4e", 0.4484, 0.0008, 0.6146]]}}, "values": {"formation_energy_eV_per_atom": -0.721, "energy_above_hull_meV_per_atom": 0, "cohesive_energy_eV_per_atom": 5.55, "band_gap_eV": 0.0, "states_at_fermi_level_per_eV_per_atom": 0.33, "unenhanced_sommerfeld_coefficient_mJ_per_K2_per_mol_of_atoms": 0.78, "density_g_per_cm3": 5.14, "volume_Å3_per_atom": 17.43, "magnetic_order": "none", "dimensions_of_bonding": 3, "is_polar": false, "nearest_neighbours_Å": {"Ru–Si": 2.33, "Si–Si": 2.39, "Y–Si": 2.97}, "neighbours": {"Y1": "12 Si at 2.97 to 3.16 Å and 6 Ru (2 at 3.10, 2 at 3.17 and 2 at 3.20 Å)", "Y2 and Y3": "10 Si at 2.97 to 3.24 Å and 2 Ru at 3.13 to 3.15 Å", "Ru1": "7 Si at 2.33 to 2.56 Å, 1 Ru at 2.87 Å and 2 Y at 3.10 and 3.17 Å", "Ru2": "5 Si (1 at 2.37, 2 at 2.41 and 2 at 2.43 Å) and 5 Y at 3.13 to 3.20 Å", "Si1": "3 Ru (1 at 2.33, 1 at 2.34 and 1 at 2.36 Å), 4 Si (2 at 2.65 and 2 at 2.67 Å) and 2 Y at 2.97 Å", "Si2, Si3, Si4 and Si5": "3 Si at 2.41 to 2.67 Å, 2 Ru at 2.41 to 2.56 Å and 3 Y at 3.06 to 3.16 Å [2 more Si at 3.13 to 3.14 Å]", "Si6": "1 Ru at 2.37 Å, 2 Si at 2.44 Å and 6 Y at 2.97 to 3.24 Å", "Si7": "2 Si at 2.39 and 2.44 Å (112° apart) and 6 Y at 2.97 to 3.12 Å"}, "shortest_distances_of_other_pairs_Å": {"Y–Y": 3.95}, "lowest_mixture_of_other_formulas": [{"formula": "Y2Ru3Si5", "space_group": "P4/mnc", "share_of_atoms": 0.58, "formation_energy_eV_per_atom": -0.897, "structure_is_by_analogy": true}, {"formula": "Y3Si5", "space_group": "P-62c", "share_of_atoms": 0.271, "formation_energy_eV_per_atom": -0.725, "structure_is_from": "our own calculations"}, {"formula": "Si", "share_of_atoms": 0.15}], "energy_above_that_mixture_meV_per_atom": -5}, "notes_on_the_results": {"notes": ["The relaxed crystal is itself among the listed phases, one built by analogy with a form of Y₅Os₄Si₁₄.", "No lower state came from starting with parallel or opposed spins."]}, "run_times": {"relaxation_and_ground_state": ["The learned potential PET-MAD, first guess at the structure, which DFT may not use (46 atoms): 19 s on 4 vCPUs (AMD EPYC).", "r²SCAN single point, 11 runs: from 19 s (46 atoms, 48 k-points, light settings) to 2.4 min (92 atoms, 24 k-points, spin-polarised, light settings) on 16 vCPUs (Intel Xeon), summing to 10 min.", "r²SCAN relaxation (46 atoms, 60 k-points, 7 steps): 41 s on 16 vCPUs (Intel Xeon).", "r²SCAN single point with band energies (46 atoms, 60 k-points, bands at 120 k-points): 2.4 min on 16 vCPUs (Intel Xeon).", "Together these used 3.6 vCPU-hours."]}}